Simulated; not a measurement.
{"property": "adsorption energy", "adsorbate": "Me2O", "adsorbate_name": "dimethyl ether", "adsorbate_formula": "C2H6O", "surface": "bare Cu(111)", "series": ["Adsorption of Me2O on the metals, nitrides and oxides that meet in selective deposition, changing the surface"], "definition": "The energy of the slab with one adsorbate, less those of the relaxed clean slab and the free adsorbate, so that a negative one means binding. It has no zero-point, thermal or spin–orbit term.", "method": "Plane-wave PAW DFT, with a dipole correction and Gaussian smearing of 0.2 eV, extrapolated to none. r²SCAN+rVV10 relaxed the slabs at a cutoff of 570 eV with a shifted 2×2 mesh, and their energies are single points with a shifted 4×4 mesh. rev-vdW-DF2 and vdW-DF2 each relaxed the lowest structure and its references again, with no search of its own (so a looser form may be lower in it) and with the slab scaled to its own lattice, at 510 eV (570 for vdW-DF2). The free adsorbate is in a box, at Γ with 0.01 eV of smearing, relaxed from a conformer that the learned potential OrbMol chose. The DFT code's cutoffs are the middle of a smooth edge, and its single points have its search for lower electronic states. The slab's runs have no spin.", "slab": "The slab was cut from the bulk crystal, with 4 atomic layers. The lowest 2 are held at the bulk's places. Its cell has 64 Cu, and one adsorbate on one side, which is 1.14 per nm².", "search": "The learned potential PET-MAD with D3 and another learned potential proposed poses from 240 starts and 48 further moves. DFT took a few steps in 10 trials, and went on to relax 4. The search was for the whole molecule, and didn't look for its reactions, whose products may lie much lower. Starts were put in contact, so a barrier may lie between the gas and a structure here.", "known_errors": "Against 16 measured energies of NH₃ and small organic molecules on Cu, Ag, Au and Pt, r²SCAN+rVV10 failed our check. It missed them by 0.22 eV on average (31% of their mean), always binding too strongly, and changes between like cases by 0.22 eV (42%). The other methods' errors in the energies were 11% in rev-vdW-DF2, 34% in vdW-DF2 and 55% in RPBE (4 cases). Against the RPA on its own structures, on Cu, Ru, Mo and TiN, r²SCAN+rVV10 bound molecules more strongly by 0.42 eV on average (44%, in 38 cases), and atoms and radicals by 0.45 eV (12%, in 17). rev-vdW-DF2 did so by 21% and 13%. In 70 random cases, two searches that were at least as thorough as this one differed by over 0.05 eV in five (by up to 1.2 eV, or about 50%), and in a sixth only one of them found a minimum with the molecule whole. So a lower structure is missed in a few per cent or more. In 25 cases, 1.3 to 2 times the area moved the energy by 0.02 eV on average (1%), and 0.19 at most. On ten metallic faces two more held layers moved CO's and O's energies by 0.06 eV on average (2%), and by 0.13 at most.", "adsorption_energy_eV": {"r²SCAN+rVV10": -0.61, "rev-vdW-DF2": -0.44, "vdW-DF2": -0.37}, "agreement": "The 3 functionals agree on the sign. They span 0.24 eV, or 39% of r²SCAN+rVV10's value.", "log10_of_the_desorption_rate_per_s": {"about": "Only an estimate, which takes the binding energy for the barrier. Its prefactor of 1e16 per second is assumed, and could be off by two or three powers of ten. Each 0.1 eV of error in the energy is about another, and r²SCAN+rVV10 mostly binds too strongly, so the true rate is probably higher, and may lie outside the range. A reaction may come first.", "150 °C": {"r²SCAN+rVV10": 9, "range_over_the_functionals": [9, 12]}, "300 °C": {"r²SCAN+rVV10": 11, "range_over_the_functionals": [11, 13]}}, "in_r²SCAN+rVV10": {"geometry": {"about": "A bond here is a distance within 0.4 Å of the sum of two covalent radii, or 0.3 Å with H.", "binding": "Its O is bonded to 1 Cu of the surface.", "bonds_to_the_surface": {"adsorbate O (which had bonds to 2 C) to surface Cu": {"ang": [2.21], "bond_index_ICOBI": [0.1]}}, "height_of_its_lowest_O_over_the_outermost_Cu_ang": 2.33, "its_most_changed_bonds_free_and_adsorbed_ang": {"C–O": [[1.408, 1.426], [1.409, 1.426]]}, "angles_free_and_adsorbed_deg": {"at its bonded O": [[111.5], [111.2]]}, "largest_move_in_the_slab_but_for_H_ang": {"Cu": 0.11}, "shortest_distance_to_its_periodic_images_ang": 6.01}, "parts_of_the_energy_eV": {"straining_the_slab": 0.04, "straining_the_adsorbate": 0.02, "between_its_periodic_images_without_the_slab": 0.0, "joining_the_two_in_those_shapes": -0.67}, "rVV10's_term_within_the_whole_eV": -0.29, "bader_charges_e": {"net_on_the_adsorbate's_atoms": -0.01, "at_its_closest_bonds_before_and_after": {"adsorbate O (which had bonds to 2 C)": [-1.12, -1.13], "surface Cu": [-0.03, 0.15]}}, "dipole_of_the_free_adsorbate_debye": 1.21, "work_function_clean_and_covered_eV": [4.93, 3.92], "d_band_centre_of_the_clean_site_from_the_fermi_level_eV": {"Cu": -2.6}, "structure": {"about": "In Å, from the slab's nearest atom, with z along the outward normal.", "cell_ang": [[10.07, 0.0, 0.0], [-5.035, 8.721, 0.0], [0.0, 0.0, 27.0]], "adsorbate": ["C 0.30 -1.19 2.89", "O 0.07 0.05 2.21", "C -0.91 0.83 2.88", "H 0.58 -1.00 3.93", "H 1.11 -1.70 2.37", "H -0.60 -1.82 2.85", "H -1.89 0.34 2.85", "H -0.96 1.79 2.37", "H -0.61 0.99 3.92"], "nearest_atoms_of_the_slab": ["Cu 0.00 0.00 0.00", "Cu -1.27 2.20 -0.14", "Cu 1.27 -2.20 -0.14", "Cu -2.54 0.00 -0.13", "Cu -1.27 -2.19 -0.13", "Cu 2.54 0.00 -0.13", "Cu 1.26 2.20 -0.13", "Cu 3.78 -2.18 -0.11", "Cu 0.00 4.36 -0.11", "Cu -3.78 2.18 -0.12", "Cu 0.00 -4.36 -0.12", "Cu -2.52 4.36 -0.11"]}}, "as_the_other_functionals_relaxed_it": {"rev-vdW-DF2": {"lattice_longer_by_percent": 1.3, "bond_from_its_O_to_Cu_ang": 2.29}, "vdW-DF2": {"lattice_longer_by_percent": 5.4, "binding": "Its O is near enough to the surface's Cu for a long or partial bond.", "distance_from_its_O_to_Cu_ang": 2.53}}, "orbital_levels_from_the_vacuum_eV": {"about": "An empty level within 1.2 eV of the vacuum is left out.", "r²SCAN+rVV10": {"free_adsorbate": {"highest_filled": -6.16}}}, "runs_below": "They are those on the slab with its adsorbate, and any that ran out of memory. The references' had like inputs, and are left out with their warnings. The first steps were stopped after six on purpose, which the DFT code can call a failure.", "run_times": ["relaxations with a learned potential, and not DFT (73 atoms): 17 s on one shared H100.", "search for poses with the learned potential PET-MAD-S 1.6.0 and D3 (73 atoms): 998 s on 16 vCPUs (AMD EPYC).", "r²SCAN+rVV10 first steps from several poses in the DFT code, 3 runs (73 atoms): 316 to 1,049 s each on 8 vCPUs (AMD EPYC, Intel Xeon).", "r²SCAN+rVV10 relaxation, 3 runs (73 atoms): 530 to 729 s each on 8 vCPUs (AMD EPYC, Intel Xeon).", "r²SCAN+rVV10 single point (73 atoms): 613 s on 16 vCPUs (AMD EPYC).", "rev-vdW-DF2 relaxation (73 atoms): 718 s on 8 vCPUs (Intel Xeon).", "rev-vdW-DF2 single point (73 atoms): 99 s on 16 vCPUs (AMD EPYC).", "vdW-DF2 relaxation (73 atoms): 673 s on 8 vCPUs (AMD EPYC).", "vdW-DF2 single point (73 atoms): 71 s on 16 vCPUs (AMD EPYC)."]}